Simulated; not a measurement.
{"formula": "C24H28N4O4", "space_group": "P-1", "property": "Bader charges", "method": {"name": "r²SCAN+rVV10, with Bader's analysis of the density", "program": "our DFT code", "known_error": "In our tests on over 100 crystals, our DFT code's and VASP's mean charges of an element differed by 0.01 e in the median, and by about 0.3 e at most, in perchlorates, where our DFT code's match a calculation with all the electrons."}, "notes": ["Sites are numbered by element in the order of the structure's list, and are given only where an element's atoms differ by 0.05 e or more.", "A Bader charge is not an oxidation state: in a salt it's usually smaller, and in an alloy it also counts how the atoms share the space.", "Our own script averages the atoms' charges, and gives any maximum of the density on a bond between two like atoms of a non-metal or metalloid to those atoms.", "The remaining notes are on the crystal's structure and ground state.", "In a crystal of molecules, the gap in r²SCAN+rVV10 was typically 35 to 45% narrower than by G₀W₀ in our tests."], "caution": "The crystal's structure or ground state is in some doubt; see the notes after the results.", "values": {"mean_charges_e": {"C": 0.1, "H": 0.06, "O": -0.64, "N": -0.32}, "charges_of_unlike_sites_e": {"C1": 0.28, "C2": 0.63, "C3": -0.01, "C4": 0.45, "C5": -0.04, "C6": -0.04, "C7": -0.06, "C8": 0.07, "C9": -0.03, "C10": -0.04, "C11": -0.04, "C12": -0.03, "H1": 0.08, "H2": 0.08, "H3": 0.06, "H4": 0.12, "H5": -0.01, "H6": 0.05, "H7": 0.03, "H8": 0.07, "H9": 0.04, "H10": 0.03, "H11": 0.07, "H12": 0.07, "H13": 0.07, "H14": 0.03, "O1": -0.73, "O2": -0.56, "N1": 0.0, "N2": -0.65}, "mean_basin_volumes_Å3": {"C": 9.4, "H": 6.2, "O": 14.8, "N": 11.4}}, "structure": {"cell": {"a": 6.068, "b": 9.329, "c": 9.497, "alpha": 86.59, "beta": 72.22, "gamma": 86.2}, "sites": [["C", "2i", 0.0161, 0.4715, 0.1921], ["C", "2i", 0.0428, 0.7724, 0.5403], ["C", "2i", 0.0659, 0.793, 0.3826], ["C", "2i", 0.06, 0.3105, 0.2144], ["C", "2i", 0.094, 0.1367, 0.8171], ["C", "2i", 0.1226, 0.1589, 0.6667], ["C", "2i", 0.1214, 0.8366, 0.0796], ["C", "2i", 0.1742, 0.2668, 0.3363], ["C", "2i", 0.2815, 0.7644, 0.2776], ["C", "2i", 0.3085, 0.7861, 0.1277], ["C", "2i", 0.3045, 0.3853, 0.3755], ["C", "2i", 0.3317, 0.1315, 0.2876], ["H", "2i", 0.115, 0.4829, 0.7133], ["H", "2i", 0.1428, 0.853, 0.9623], ["H", "2i", 0.1594, 0.266, 0.1087], ["H", "2i", 0.1779, 0.5257, 0.1676], ["H", "2i", 0.1893, 0.478, 0.4192], ["H", "2i", 0.2415, 0.0983, 0.8531], ["H", "2i", 0.2392, 0.0536, 0.2491], ["H", "2i", 0.2915, 0.1365, 0.5885], ["H", "2i", 0.3868, 0.3447, 0.4582], ["H", "2i", 0.3924, 0.0806, 0.3761], ["H", "2i", 0.4266, 0.7223, 0.3141], ["H", "2i", 0.4419, 0.4214, 0.2782], ["H", "2i", 0.475, 0.7591, 0.0487], ["H", "2i", 0.4843, 0.1616, 0.1975], ["O", "2i", 0.1589, 0.7586, 0.7382], ["O", "2i", 0.2862, 0.4606, 0.916], ["N", "2i", 0.0752, 0.4962, 0.9337], ["N", "2i", 0.2185, 0.7888, 0.5852]], "relaxed_in": "r²SCAN+rVV10", "starting_structure": "a measured one from the Crystallography Open Database"}, "ground_state": {"method": "r²SCAN+rVV10", "program": "our DFT code", "energy_above_hull_meV_per_atom": 297, "magnetic_order": "none"}, "notes_on_the_results": {"notes": ["The remaining notes are on the crystal's structure and ground state.", "Its volume ends 8% smaller than in the measured structure from which it began. The calculation leaves out thermal and zero-point expansion.", "Another structure of this formula, a measured one (COD 2231669) in space group C2/c, made of separate C₆H₇ON molecules, lies 154 meV per atom below the crystal."]}, "run_times": {"this_property": ["Our DFT code, r²SCAN+rVV10 single point with Bader charges (60 atoms, 72 k-points): 35 s on 16 vCPUs (AMD EPYC)."]}}